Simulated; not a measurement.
{"formula": "CaB2O2(OH)4", "space_group": "C2/c", "property": "shifts of the vibrations at Γ with pressure", "method": {"name": "harmonic modes at Γ, from force constants by perturbation theory in r²SCAN, in cells with 2% less and more volume, with the shape and atoms relaxed", "program": "The DFT code, with our own scripts for the modes and their slopes", "known_error": "In our tests on 14 insulators without moments, half of 62 measured slopes, all under 10 cm⁻¹ per GPa, were met within 0.4, and nine in ten within 1.1."}, "notes": ["A Grüneisen parameter is −d ln ν/d ln V, and a slope is that times the frequency over the bulk modulus, both at zero pressure and 0 K.", "In our tests, two codes' Grüneisen parameters differed by up to 0.15 for lines above 170 cm⁻¹, and mostly by up to 0.4 for those from 90 to 150, and none under 90 was compared. For a line near 90 cm⁻¹ that pressure softens fast, they were −5.9 and −4.4.", "Polar modes are taken at their transverse frequencies.", "The cell's angles change too, so the axes' changes needn't add up to the volume's.", "The remaining notes are on the crystal's structure and ground state.", "The gap in r²SCAN is typically 20 to 30% too narrow, by our tests."], "values": {"highest_mode_slope_cm-1_per_GPa": -6.3, "highest_mode_gruneisen_parameter": -0.12, "least_gruneisen_parameter_of_modes_from_50_cm-1": -0.47, "modes": [{"frequency_cm-1": 89, "symmetry": "Bg", "allowed_in": "Raman", "gruneisen_parameter": 1.1, "slope_cm-1_per_GPa": 1.3, "kinetic_energy_and_motion": "Ca 62%, O 33%"}, {"frequency_cm-1": 117, "symmetry": "Bu", "allowed_in": "infrared", "gruneisen_parameter": 0.9, "slope_cm-1_per_GPa": 1.4, "kinetic_energy_and_motion": "Ca 58%, O 38%"}, {"frequency_cm-1": 127, "symmetry": "Ag", "allowed_in": "Raman", "gruneisen_parameter": 0.8, "slope_cm-1_per_GPa": 1.4, "kinetic_energy_and_motion": "O 56%, Ca 28%"}, {"frequency_cm-1": 146, "symmetry": "Ag", "allowed_in": "Raman", "gruneisen_parameter": 1.6, "slope_cm-1_per_GPa": 3.3, "kinetic_energy_and_motion": "O 69%, B 17%"}, {"frequency_cm-1": 150, "symmetry": "Bg", "allowed_in": "Raman", "gruneisen_parameter": 0.6, "slope_cm-1_per_GPa": 1.2, "kinetic_energy_and_motion": "O 62%, Ca 25%; shifts OH groups"}, {"frequency_cm-1": 179, "symmetry": "Bg", "allowed_in": "Raman", "gruneisen_parameter": 2.31, "slope_cm-1_per_GPa": 5.6, "kinetic_energy_and_motion": "O 54%, Ca 34%"}, {"frequency_cm-1": 192, "symmetry": "Bu", "allowed_in": "infrared", "gruneisen_parameter": 0.5, "slope_cm-1_per_GPa": 1.3, "kinetic_energy_and_motion": "O 62%, Ca 32%"}, {"frequency_cm-1": 194, "symmetry": "Au", "allowed_in": "infrared", "gruneisen_parameter": 0.3, "slope_cm-1_per_GPa": 0.8, "kinetic_energy_and_motion": "O 69%, Ca 21%"}, {"frequency_cm-1": 197, "symmetry": "Bg", "allowed_in": "Raman", "gruneisen_parameter": 1.86, "slope_cm-1_per_GPa": 4.9, "kinetic_energy_and_motion": "O 59%, Ca 38%"}, {"frequency_cm-1": 214, "symmetry": "Ag", "allowed_in": "Raman", "gruneisen_parameter": 1.49, "slope_cm-1_per_GPa": 4.3, "kinetic_energy_and_motion": "O 76%, Ca 17%; shifts OH groups"}, {"frequency_cm-1": 219, "symmetry": "Bu", "allowed_in": "infrared", "gruneisen_parameter": 1.5, "slope_cm-1_per_GPa": 4.5, "kinetic_energy_and_motion": "O 79%, Ca 16%; shifts OH groups"}, {"frequency_cm-1": 221, "symmetry": "Au", "allowed_in": "infrared", "gruneisen_parameter": 1.38, "slope_cm-1_per_GPa": 4.1, "kinetic_energy_and_motion": "O 67%, Ca 28%; shifts OH groups"}, {"frequency_cm-1": 252, "symmetry": "Ag", "allowed_in": "Raman", "gruneisen_parameter": 1.84, "slope_cm-1_per_GPa": 6.3, "kinetic_energy_and_motion": "O 70%, Ca 28%"}, {"frequency_cm-1": 275, "symmetry": "Ag", "allowed_in": "Raman", "gruneisen_parameter": 1.08, "slope_cm-1_per_GPa": 4.0, "kinetic_energy_and_motion": "O 88%; shifts OH groups"}, {"frequency_cm-1": 296, "symmetry": "Au", "allowed_in": "infrared", "gruneisen_parameter": 1.43, "slope_cm-1_per_GPa": 5.7, "kinetic_energy_and_motion": "O 84%; shifts OH groups"}, {"frequency_cm-1": 297, "symmetry": "Bg", "allowed_in": "Raman", "gruneisen_parameter": 1.96, "slope_cm-1_per_GPa": 7.9, "kinetic_energy_and_motion": "O 58%, Ca 39%"}, {"frequency_cm-1": 308, "symmetry": "Bu", "allowed_in": "infrared", "gruneisen_parameter": 2.22, "slope_cm-1_per_GPa": 9.2, "kinetic_energy_and_motion": "O 53%, Ca 35%"}, {"frequency_cm-1": 323, "symmetry": "Au", "allowed_in": "infrared", "gruneisen_parameter": 1.41, "slope_cm-1_per_GPa": 6.2, "kinetic_energy_and_motion": "O 81%; shifts OH groups"}, {"frequency_cm-1": 334, "symmetry": "Bg", "allowed_in": "Raman", "gruneisen_parameter": 1.24, "slope_cm-1_per_GPa": 5.6, "kinetic_energy_and_motion": "O 93%; shifts OH groups"}, {"frequency_cm-1": 348, "symmetry": "Bu", "allowed_in": "infrared", "gruneisen_parameter": 1.22, "slope_cm-1_per_GPa": 5.7, "kinetic_energy_and_motion": "O 83%; shifts OH groups"}, {"frequency_cm-1": 366, "symmetry": "Ag", "allowed_in": "Raman", "gruneisen_parameter": 1.4, "slope_cm-1_per_GPa": 6.9, "kinetic_energy_and_motion": "O 81%; shifts OH groups"}, {"frequency_cm-1": 396, "symmetry": "Bg", "allowed_in": "Raman", "gruneisen_parameter": 0.69, "slope_cm-1_per_GPa": 3.7, "kinetic_energy_and_motion": "O 88%; shifts OH groups"}, {"frequency_cm-1": 400, "symmetry": "Bu", "allowed_in": "infrared", "gruneisen_parameter": 1.35, "slope_cm-1_per_GPa": 7.3, "kinetic_energy_and_motion": "H 70%, O 23%; turns OH groups"}, {"frequency_cm-1": 407, "symmetry": "Au", "allowed_in": "infrared", "gruneisen_parameter": 1.23, "slope_cm-1_per_GPa": 6.8, "kinetic_energy_and_motion": "O 51%, H 46%"}, {"frequency_cm-1": 417, "symmetry": "Bu", "allowed_in": "infrared", "gruneisen_parameter": 0.48, "slope_cm-1_per_GPa": 2.7, "kinetic_energy_and_motion": "O 83%; shifts OH groups"}, {"frequency_cm-1": 433, "symmetry": "Au", "allowed_in": "infrared", "gruneisen_parameter": 1.34, "slope_cm-1_per_GPa": 7.9, "kinetic_energy_and_motion": "H 54%, O 42%"}, {"frequency_cm-1": 436, "symmetry": "Ag", "allowed_in": "Raman", "gruneisen_parameter": 0.54, "slope_cm-1_per_GPa": 3.2, "kinetic_energy_and_motion": "O 85%; shifts OH groups"}, {"frequency_cm-1": 504, "symmetry": "Bg", "allowed_in": "Raman", "gruneisen_parameter": 0.66, "slope_cm-1_per_GPa": 4.5, "kinetic_energy_and_motion": "O 86%; shifts OH groups"}, {"frequency_cm-1": 518, "symmetry": "Bg", "allowed_in": "Raman", "gruneisen_parameter": 0.52, "slope_cm-1_per_GPa": 3.7, "kinetic_energy_and_motion": "O 85%"}, {"frequency_cm-1": 518, "symmetry": "Au", "allowed_in": "infrared", "gruneisen_parameter": 0.76, "slope_cm-1_per_GPa": 5.3, "kinetic_energy_and_motion": "O 88%; shifts OH groups"}, {"frequency_cm-1": 534, "symmetry": "Au", "allowed_in": "infrared", "gruneisen_parameter": 0.37, "slope_cm-1_per_GPa": 2.7, "kinetic_energy_and_motion": "O 80%; shifts OH groups"}, {"frequency_cm-1": 555, "symmetry": "Ag", "allowed_in": "Raman", "gruneisen_parameter": 0.34, "slope_cm-1_per_GPa": 2.6, "kinetic_energy_and_motion": "O 86%; shifts OH groups"}, {"frequency_cm-1": 564, "symmetry": "Bu", "allowed_in": "infrared", "gruneisen_parameter": 0.42, "slope_cm-1_per_GPa": 3.2, "kinetic_energy_and_motion": "O 86%; shifts OH groups"}, {"frequency_cm-1": 625, "symmetry": "Bu", "allowed_in": "infrared", "gruneisen_parameter": 0.53, "slope_cm-1_per_GPa": 4.5, "kinetic_energy_and_motion": "O 52%, H 27%, B 21%"}, {"frequency_cm-1": 630, "symmetry": "Ag", "allowed_in": "Raman", "gruneisen_parameter": 0.29, "slope_cm-1_per_GPa": 2.5, "kinetic_energy_and_motion": "O 67%, B 23%"}, {"frequency_cm-1": 643, "symmetry": "Ag", "allowed_in": "Raman", "gruneisen_parameter": 0.83, "slope_cm-1_per_GPa": 7.2, "kinetic_energy_and_motion": "H 95%; turns OH groups"}, {"frequency_cm-1": 675, "symmetry": "Bu", "allowed_in": "infrared", "gruneisen_parameter": 0.89, "slope_cm-1_per_GPa": 8.2, "kinetic_energy_and_motion": "H 63%, O 36%; turns OH groups"}, {"frequency_cm-1": 678, "symmetry": "Bg", "allowed_in": "Raman", "gruneisen_parameter": 0.54, "slope_cm-1_per_GPa": 4.9, "kinetic_energy_and_motion": "O 89%"}, {"frequency_cm-1": 686, "symmetry": "Au", "allowed_in": "infrared", "gruneisen_parameter": 0.56, "slope_cm-1_per_GPa": 5.2, "kinetic_energy_and_motion": "O 91%"}, {"frequency_cm-1": 691, "symmetry": "Bg", "allowed_in": "Raman", "gruneisen_parameter": 0.45, "slope_cm-1_per_GPa": 4.2, "kinetic_energy_and_motion": "H 85%; turns OH groups"}, {"frequency_cm-1": 723, "symmetry": "Ag", "allowed_in": "Raman", "gruneisen_parameter": 0.75, "slope_cm-1_per_GPa": 7.4, "kinetic_energy_and_motion": "O 54%, H 40%"}, {"frequency_cm-1": 732, "symmetry": "Bu", "allowed_in": "infrared", "gruneisen_parameter": 0.65, "slope_cm-1_per_GPa": 6.5, "kinetic_energy_and_motion": "O 71%, H 21%"}, {"frequency_cm-1": 738, "symmetry": "Ag", "allowed_in": "Raman", "gruneisen_parameter": 0.76, "slope_cm-1_per_GPa": 7.6, "kinetic_energy_and_motion": "H 54%, O 45%; turns OH groups"}, {"frequency_cm-1": 800, "symmetry": "Bg", "allowed_in": "Raman", "gruneisen_parameter": 0.39, "slope_cm-1_per_GPa": 4.2, "kinetic_energy_and_motion": "B 54%, O 40%; stretches B–O"}, {"frequency_cm-1": 805, "symmetry": "Au", "allowed_in": "infrared", "gruneisen_parameter": 0.43, "slope_cm-1_per_GPa": 4.7, "kinetic_energy_and_motion": "O 47%, B 45%; stretches B–O"}, {"frequency_cm-1": 885, "symmetry": "Bg", "allowed_in": "Raman", "gruneisen_parameter": 0.7, "slope_cm-1_per_GPa": 8.4, "kinetic_energy_and_motion": "H 52%, B 34%"}, {"frequency_cm-1": 890, "symmetry": "Bu", "allowed_in": "infrared", "gruneisen_parameter": 0.38, "slope_cm-1_per_GPa": 4.6, "kinetic_energy_and_motion": "B 59%, O 21%, H 19%; stretches B–O"}, {"frequency_cm-1": 925, "symmetry": "Au", "allowed_in": "infrared", "gruneisen_parameter": 0.46, "slope_cm-1_per_GPa": 5.7, "kinetic_energy_and_motion": "B 44%, O 41%; stretches B–O"}, {"frequency_cm-1": 936, "symmetry": "Bg", "allowed_in": "Raman", "gruneisen_parameter": 0.55, "slope_cm-1_per_GPa": 7.0, "kinetic_energy_and_motion": "O 51%, H 36%"}, {"frequency_cm-1": 950, "symmetry": "Bu", "allowed_in": "infrared", "gruneisen_parameter": 0.5, "slope_cm-1_per_GPa": 6.5, "kinetic_energy_and_motion": "B 57%, O 31%; stretches B–O"}, {"frequency_cm-1": 955, "symmetry": "Ag", "allowed_in": "Raman", "gruneisen_parameter": 0.53, "slope_cm-1_per_GPa": 6.8, "kinetic_energy_and_motion": "B 63%, O 30%; stretches B–O"}, {"frequency_cm-1": 963, "symmetry": "Ag", "allowed_in": "Raman", "gruneisen_parameter": 0.46, "slope_cm-1_per_GPa": 6.0, "kinetic_energy_and_motion": "B 57%, O 40%; stretches B–O"}, {"frequency_cm-1": 965, "symmetry": "Bu", "allowed_in": "infrared", "gruneisen_parameter": 0.42, "slope_cm-1_per_GPa": 5.6, "kinetic_energy_and_motion": "B 64%, O 35%; stretches B–O"}, {"frequency_cm-1": 966, "symmetry": "Bg", "allowed_in": "Raman", "gruneisen_parameter": 0.36, "slope_cm-1_per_GPa": 4.7, "kinetic_energy_and_motion": "B 66%, H 24%; stretches B–O"}, {"frequency_cm-1": 986, "symmetry": "Au", "allowed_in": "infrared", "gruneisen_parameter": 0.75, "slope_cm-1_per_GPa": 10.1, "kinetic_energy_and_motion": "H 73%, B 17%; turns OH groups"}, {"frequency_cm-1": 999, "symmetry": "Au", "allowed_in": "infrared", "gruneisen_parameter": 0.49, "slope_cm-1_per_GPa": 6.6, "kinetic_energy_and_motion": "B 62%, O 21%, H 17%; stretches B–O"}, {"frequency_cm-1": 1011, "symmetry": "Ag", "allowed_in": "Raman", "gruneisen_parameter": 0.41, "slope_cm-1_per_GPa": 5.6, "kinetic_energy_and_motion": "B 65%, O 22%; stretches B–O"}, {"frequency_cm-1": 1049, "symmetry": "Au", "allowed_in": "infrared", "gruneisen_parameter": 0.38, "slope_cm-1_per_GPa": 5.4, "kinetic_energy_and_motion": "B 48%, O 41%; stretches B–O"}, {"frequency_cm-1": 1060, "symmetry": "Bg", "allowed_in": "Raman", "gruneisen_parameter": 0.46, "slope_cm-1_per_GPa": 6.5, "kinetic_energy_and_motion": "B 42%, O 37%, H 21%; stretches B–O"}, {"frequency_cm-1": 1161, "symmetry": "Ag", "allowed_in": "Raman", "gruneisen_parameter": 0.32, "slope_cm-1_per_GPa": 5.1, "kinetic_energy_and_motion": "H 75%, B 18%; turns OH groups"}, {"frequency_cm-1": 1169, "symmetry": "Au", "allowed_in": "infrared", "gruneisen_parameter": 0.35, "slope_cm-1_per_GPa": 5.5, "kinetic_energy_and_motion": "H 83%; turns OH groups"}, {"frequency_cm-1": 1187, "symmetry": "Bg", "allowed_in": "Raman", "gruneisen_parameter": 0.46, "slope_cm-1_per_GPa": 7.5, "kinetic_energy_and_motion": "H 80%; turns OH groups"}, {"frequency_cm-1": 1188, "symmetry": "Bu", "allowed_in": "infrared", "gruneisen_parameter": 0.24, "slope_cm-1_per_GPa": 3.9, "kinetic_energy_and_motion": "H 71%, B 21%; turns OH groups"}, {"frequency_cm-1": 1277, "symmetry": "Bu", "allowed_in": "infrared", "gruneisen_parameter": 0.39, "slope_cm-1_per_GPa": 6.7, "kinetic_energy_and_motion": "H 78%; turns OH groups"}, {"frequency_cm-1": 1295, "symmetry": "Bg", "allowed_in": "Raman", "gruneisen_parameter": 0.3, "slope_cm-1_per_GPa": 5.2, "kinetic_energy_and_motion": "H 63%, B 29%; turns OH groups"}, {"frequency_cm-1": 1311, "symmetry": "Ag", "allowed_in": "Raman", "gruneisen_parameter": 0.43, "slope_cm-1_per_GPa": 7.7, "kinetic_energy_and_motion": "H 85%; turns OH groups"}, {"frequency_cm-1": 1314, "symmetry": "Au", "allowed_in": "infrared", "gruneisen_parameter": 0.43, "slope_cm-1_per_GPa": 7.6, "kinetic_energy_and_motion": "H 74%, B 20%; turns OH groups"}, {"frequency_cm-1": 3368, "symmetry": "Bu", "allowed_in": "infrared", "gruneisen_parameter": -0.47, "slope_cm-1_per_GPa": -21.6, "kinetic_energy_and_motion": "H 94%; stretches O–H"}, {"frequency_cm-1": 3372, "symmetry": "Ag", "allowed_in": "Raman", "gruneisen_parameter": -0.46, "slope_cm-1_per_GPa": -21.2, "kinetic_energy_and_motion": "H 94%; stretches O–H"}, {"frequency_cm-1": 3479, "symmetry": "Bg", "allowed_in": "Raman", "gruneisen_parameter": -0.31, "slope_cm-1_per_GPa": -14.5, "kinetic_energy_and_motion": "H 94%; stretches O–H"}, {"frequency_cm-1": 3480, "symmetry": "Au", "allowed_in": "infrared", "gruneisen_parameter": -0.31, "slope_cm-1_per_GPa": -14.8, "kinetic_energy_and_motion": "H 94%; stretches O–H"}, {"frequency_cm-1": 3680, "symmetry": "Bg", "allowed_in": "Raman", "gruneisen_parameter": -0.14, "slope_cm-1_per_GPa": -7.1, "kinetic_energy_and_motion": "H 94%; stretches O–H"}, {"frequency_cm-1": 3680, "symmetry": "Ag", "allowed_in": "Raman", "gruneisen_parameter": -0.14, "slope_cm-1_per_GPa": -7.1, "kinetic_energy_and_motion": "H 94%; stretches O–H"}, {"frequency_cm-1": 3691, "symmetry": "Au", "allowed_in": "infrared", "gruneisen_parameter": -0.14, "slope_cm-1_per_GPa": -7.0, "kinetic_energy_and_motion": "H 94%; stretches O–H"}, {"frequency_cm-1": 3698, "symmetry": "Bu", "allowed_in": "infrared", "gruneisen_parameter": -0.12, "slope_cm-1_per_GPa": -6.3, "kinetic_energy_and_motion": "H 94%; stretches O–H"}], "bulk_modulus_GPa": 74, "percent_change_of_axes_for_1_percent_of_volume": {"a": 0.37, "b": 0.48, "c": 0.14}}, "structure": {"cell": {"a": 10.02, "b": 9.524, "c": 4.42, "beta": 90.97}, "sites": [["Ca", "4e", 0, 0.2101, 0.25], ["H", "8f", 0.1149, 0.4759, 0.369], ["H", "8f", 0.2025, 0.2801, 0.7262], ["B", "8f", 0.2082, 0.0689, 0.8113], ["O", "8f", 0.1429, 0.2007, 0.7061], ["O", "8f", 0.142, 0.4166, 0.1997], ["O", "8f", 0.1669, 0.049, 0.1238]], "relaxed_in": "r²SCAN", "starting_structure": "a measured one from the Crystallography Open Database"}, "ground_state": {"method": "r²SCAN", "program": "dft", "energy_above_hull_meV_per_atom": 1, "magnetic_order": "none"}, "notes_on_the_results": {"notes": ["A separate calculation of its harmonic spectrum, by frozen waves, found no imaginary mode at its own wavevectors."]}, "run_times": {"this_property": ["r²SCAN relaxation in a fixed cell, 9 runs (26 atoms, 180 k-points): from 10 s (2 steps) to 28 s (7 steps) on 16 vCPUs (AMD EPYC), summing to 2.4 min.", "r²SCAN DFPT Γ-point phonons with their ground state, 3 runs (26 atoms, 40 k-points): 26 to 44 s each on 16 vCPUs (Intel Xeon), summing to 1.9 min.", "Together these used 68 vCPU-minutes."]}}